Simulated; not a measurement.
{"formula": "KNaFe2Cl6", "space_group": "C2/c", "property": "Bader charges", "method": {"name": "r²SCAN+U+rVV10 (U = 2.5 eV on Fe), with Bader's analysis of the density", "program": "our DFT code", "known_error": "In our tests on over 100 crystals, our DFT code's and VASP's mean charges of an element differed by 0.01 e in the median, and by about 0.3 e at most, in perchlorates, where our DFT code's match a calculation with all the electrons."}, "notes": ["A Bader charge is not an oxidation state: in a salt it's usually smaller, and in an alloy it also counts how the atoms share the space.", "Our own script averages the atoms' charges, and gives any maximum of the density on a bond between two like atoms of a non-metal or metalloid to those atoms.", "The remaining notes are on the crystal's structure and ground state.", "In our tests on five chlorides and bromides, the gap in r²SCAN with a U was up to 1.5 eV too narrow.", "r²SCAN+U+rVV10 can choose the wrong magnetic order, or give one to a crystal that really has none."], "values": {"mean_charges_e": {"K": 0.87, "Na": 0.88, "Fe": 1.33, "Cl": -0.74}, "mean_basin_volumes_Å3": {"K": 20.6, "Na": 9.0, "Fe": 13.5, "Cl": 33.2}}, "structure": {"cell": {"a": 13.348, "b": 11.186, "c": 7.035, "beta": 102.44}, "sites": [["K", "4e", 0, 0.1718, 0.25], ["Na", "4e", 0, 0.5901, 0.25], ["Fe", "8f", 0.2217, 0.1022, 0.7371], ["Cl", "8f", 0.1076, 0.4021, 0.1276], ["Cl", "8f", 0.1417, 0.0401, -0.0009], ["Cl", "8f", 0.1464, 0.278, 0.6249]], "relaxed_in": "r²SCAN+U+rVV10 (U = 2.5 eV on Fe)", "starting_structure": "a calculated one from the Alexandria database"}, "ground_state": {"method": "r²SCAN+U+rVV10", "program": "our DFT code", "energy_above_hull_meV_per_atom": 54, "magnetic_order": "antiferromagnetic"}, "run_times": {"this_property": ["Our DFT code, r²SCAN+U+rVV10 single point with Bader charges (20 atoms, 90 k-points, spin-polarised): 2.8 min on 16 vCPUs (Intel Xeon)."]}}